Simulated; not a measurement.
{"formula": "LaScO3", "space_group": "Pnma", "property": "relaxed structure and ground state", "method": {"name": "rev-vdW-DF2", "program": "VASP 6.6.1", "in_general": "The crystal is relaxed with density functional theory in VASP, a plane-wave PAW code, using rev-vdW-DF2, a nonlocal van der Waals functional, with spin. DFT starts from a learned potential's guess (PET-MAD or PET-OMat) where that lies near the starting structure, and from the starting structure too where the guess goes far. A few collinear magnetic orders are tried wherever a moment survives, and the relaxation keeps the starting symmetry unless such an order lowers it. All this is at 0 K, for perfectly ordered crystals, without zero-point energy, spin–orbit coupling or a Hubbard U. VASP gives the energies, forces and stresses, and our own optimiser moves the atoms and the cell, with the stress corrected for the finite cutoff."}, "values": {"volume_Å3_per_atom": 13.29, "density_g_per_cm3": 5.8, "formation_energy_eV_per_atom": -3.739, "band_gap_eV": 3.92, "least_direct_gap_eV": 3.92, "magnetic_order": "none"}, "structure": {"cell": {"a": 5.795, "b": 8.084, "c": 5.672}, "sites": [["La", "4c", 0.0453, 0.25, 0.4891], ["Sc", "4a", 0, 0, 0], ["O", "4c", 0.4673, 0.25, 0.5987], ["O", "8d", 0.2033, 0.5523, 0.7033]], "relaxed_in": "rev-vdW-DF2", "starting_structure": "a measured one from the Crystallography Open Database", "before_relaxation": {"space_group": "Pnma", "cell": {"a": 5.791, "b": 8.095, "c": 5.68}, "sites": [["La", "4c", 0.0428, 0.25, 0.49], ["Sc", "4a", 0, 0, 0], ["O", "4c", 0.4723, 0.25, 0.5968], ["O", "8d", 0.2042, 0.5521, 0.7073]]}}, "measured": ["Measured at an unlisted temperature: a = 5.791 Å, b = 8.095 Å and c = 5.680 Å (Liferovich and Mitchell, Journal of Solid State Chemistry 177, 2188, 2004; COD 1532823). The relaxed volume is 0.2% smaller. In the measured cell, the relaxed fractional coordinates put every atom within 0.04 Å of its measured place."], "notes_on_the_results": {"notes": ["Relaxed LaScO₃: space group Pnma, 20 atoms in the primitive cell, 13.29 Å³ per atom, 5.80 g/cm³", "Neighbours: La has 8 O at 2.38 to 2.88 Å [2 more O at 3.36 to 3.41 Å]. Sc has 6 O (2 at 2.10 and 4 at 2.11 Å) [ScO₆ octahedron]. O1 has 2 Sc at 2.11 Å (147° apart) and 2 La at 2.38 and 2.52 Å. O2 has 2 Sc at 2.10 and 2.11 Å (149° apart) and 3 La (1 at 2.41, 1 at 2.70 and 1 at 2.88 Å). The shortest La–Sc distance is 3.32 Å and La–La 3.97 Å.", "Formation energy: −3.739 eV per atom, from double hcp La (space group P6_3/mmc), hcp Sc (space group P6_3/mmc) and O₂ molecules.", "Magnetism: no moments survive from a start with parallel spins.", "Band gap (rev-vdW-DF2): 3.92 eV, direct, at Γ."]}, "run_times": {"this_calculation": ["VASP, rev-vdW-DF2 single point, 2 runs (20 atoms): 94 s (24 k-points, spin-polarised, light settings) and 4.5 min (90 k-points) on 32 vCPUs (AMD EPYC).", "The learned potential PET-OMat, finite-difference Hessian to precondition DFT's relaxation (20 atoms): 13 s on 4 vCPUs (AMD EPYC).", "VASP, rev-vdW-DF2 relaxation (20 atoms, 24 k-points, 3 steps): 5.2 min on 32 vCPUs (AMD EPYC).", "VASP, rev-vdW-DF2 single point with band energies (20 atoms, 36 k-points, bands at 106 k-points): 11 min on 32 vCPUs (AMD EPYC).", "Together these used 12 vCPU-hours."]}}